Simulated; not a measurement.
{"formula": "Y3MnO7", "space_group": "C222_1", "property": "infrared spectrum", "method": {"name": "r²SCAN+U (U = 1.7 eV on Mn), from the harmonic vibrations at Γ and the Born charges, with those charges from Berry phases, and with the electronic permittivity in HSE06", "program": "dft", "known_error": "In our tests of r²SCAN on 200 measured infrared and Raman lines of 41 crystals, half of the frequencies were within 1.6% and nine in ten within 7%, soft ones worst, but no intensity was compared with a measurement; none of those tests was on a magnet."}, "notes": ["In our tests HSE06's electronic permittivity was 5% below the measured one in MnO, and 7 to 25% below PBEsol+U's in four oxides.", "By symmetry, the optical modes are 14A, seen in Raman spectra alone; and 18B1 + 15B2 + 16B3, seen in both Raman and infrared spectra.", "Only a few kinds of bond are examined in naming a mode's motion, so it may also stretch others.", "The lines are at their harmonic, transverse frequencies. Stability away from Γ wasn't calculated. Intensities are areas, averaged over directions and for a mole of the formula as it's written. A relative one has the largest as 100, and is null where symmetry forbids the line. Brackets give the direction of the field that is absorbed. Only the main shares of the kinetic energy are given.", "The remaining notes are on the crystal's structure and ground state.", "In our tests on oxides, the gap in r²SCAN with a U missed measured ones by 0.5 eV on average, and was about as often too wide as too narrow.", "r²SCAN+U can choose the wrong magnetic order, or give one to a crystal that really has none."], "caution": "The crystal's structure or ground state is in some doubt; see the notes after the results.", "values": {"infrared_active_lines": 49, "strongest_line_cm-1": 425, "its_intensity_km_per_mol": 1637, "total_intensity_km_per_mol": 10280, "highest_polar_longitudinal_frequency_cm-1": 706, "lines": [{"frequency_cm-1": 87, "symmetry": "B1 (∥ c)", "relative_intensity": 0, "raman_active": true, "kinetic_energy": "O 63%, Y 36%"}, {"frequency_cm-1": 97, "symmetry": "B2 (∥ b)", "relative_intensity": 0, "raman_active": true, "kinetic_energy": "Y 53%, O 46%"}, {"frequency_cm-1": 102, "symmetry": "B3 (∥ a)", "relative_intensity": 3, "raman_active": true, "kinetic_energy": "Y 90%"}, {"frequency_cm-1": 112, "symmetry": "A", "relative_intensity": null, "raman_active": true, "kinetic_energy": "Y 92%"}, {"frequency_cm-1": 130, "symmetry": "B1 (∥ c)", "relative_intensity": 0, "raman_active": true, "kinetic_energy": "Y 92%"}, {"frequency_cm-1": 132, "symmetry": "A", "relative_intensity": null, "raman_active": true, "kinetic_energy": "Y 90%"}, {"frequency_cm-1": 149, "symmetry": "B1 (∥ c)", "relative_intensity": 0, "raman_active": true, "kinetic_energy": "Y 70%, O 26%"}, {"frequency_cm-1": 169, "symmetry": "B2 (∥ b)", "relative_intensity": 6, "raman_active": true, "kinetic_energy": "Y 49%, O 29%, Mn 22%"}, {"frequency_cm-1": 169, "symmetry": "B3 (∥ a)", "relative_intensity": 25, "raman_active": true, "kinetic_energy": "Y 56%, O 41%"}, {"frequency_cm-1": 171, "symmetry": "A", "relative_intensity": null, "raman_active": true, "kinetic_energy": "Y 93%"}, {"frequency_cm-1": 178, "symmetry": "B1 (∥ c)", "relative_intensity": 0, "raman_active": true, "kinetic_energy": "Y 86%"}, {"frequency_cm-1": 184, "symmetry": "B1 (∥ c)", "relative_intensity": 1, "raman_active": true, "kinetic_energy": "Y 65%, O 19%, Mn 16%"}, {"frequency_cm-1": 190, "symmetry": "B2 (∥ b)", "relative_intensity": 16, "raman_active": true, "kinetic_energy": "Y 61%, O 35%"}, {"frequency_cm-1": 214, "symmetry": "B1 (∥ c)", "relative_intensity": 0, "raman_active": true, "kinetic_energy": "Mn 57%, Y 29%"}, {"frequency_cm-1": 216, "symmetry": "B3 (∥ a)", "relative_intensity": 17, "raman_active": true, "kinetic_energy": "Y 49%, O 31%, Mn 19%"}, {"frequency_cm-1": 218, "symmetry": "A", "relative_intensity": null, "raman_active": true, "kinetic_energy": "O 70%, Mn 24%"}, {"frequency_cm-1": 218, "symmetry": "B3 (∥ a)", "relative_intensity": 1, "raman_active": true, "kinetic_energy": "Y 79%, O 16%"}, {"frequency_cm-1": 221, "symmetry": "B1 (∥ c)", "relative_intensity": 14, "raman_active": true, "kinetic_energy": "Mn 44%, Y 28%, O 28%"}, {"frequency_cm-1": 239, "symmetry": "B2 (∥ b)", "relative_intensity": 0, "raman_active": true, "kinetic_energy": "Y 92%"}, {"frequency_cm-1": 245, "symmetry": "B1 (∥ c)", "relative_intensity": 2, "raman_active": true, "kinetic_energy": "O 96%"}, {"frequency_cm-1": 246, "symmetry": "A", "relative_intensity": null, "raman_active": true, "kinetic_energy": "Y 84%, O 16%"}, {"frequency_cm-1": 256, "symmetry": "B2 (∥ b)", "relative_intensity": 13, "raman_active": true, "kinetic_energy": "Y 49%, O 39%"}, {"frequency_cm-1": 262, "symmetry": "B2 (∥ b)", "relative_intensity": 7, "raman_active": true, "kinetic_energy": "Y 53%, O 37%"}, {"frequency_cm-1": 277, "symmetry": "B1 (∥ c)", "relative_intensity": 4, "raman_active": true, "kinetic_energy": "O 96%"}, {"frequency_cm-1": 280, "symmetry": "B3 (∥ a)", "relative_intensity": 1, "raman_active": true, "kinetic_energy": "O 52%, Y 41%"}, {"frequency_cm-1": 303, "symmetry": "A", "relative_intensity": null, "raman_active": true, "kinetic_energy": "O 66%, Mn 26%"}, {"frequency_cm-1": 305, "symmetry": "B1 (∥ c)", "relative_intensity": 68, "raman_active": true, "kinetic_energy": "O 85%"}, {"frequency_cm-1": 319, "symmetry": "B2 (∥ b)", "relative_intensity": 0, "raman_active": true, "kinetic_energy": "Mn 57%, O 39%"}, {"frequency_cm-1": 332, "symmetry": "A", "relative_intensity": null, "raman_active": true, "kinetic_energy": "O 100%"}, {"frequency_cm-1": 334, "symmetry": "B3 (∥ a)", "relative_intensity": 3, "raman_active": true, "kinetic_energy": "O 99%"}, {"frequency_cm-1": 334, "symmetry": "B2 (∥ b)", "relative_intensity": 10, "raman_active": true, "kinetic_energy": "Y 53%, O 42%"}, {"frequency_cm-1": 338, "symmetry": "B2 (∥ b)", "relative_intensity": 63, "raman_active": true, "kinetic_energy": "O 83%"}, {"frequency_cm-1": 357, "symmetry": "B3 (∥ a)", "relative_intensity": 10, "raman_active": true, "kinetic_energy": "O 97%"}, {"frequency_cm-1": 360, "symmetry": "B1 (∥ c)", "relative_intensity": 65, "raman_active": true, "kinetic_energy": "O 81%, Mn 15%"}, {"frequency_cm-1": 362, "symmetry": "A", "relative_intensity": null, "raman_active": true, "kinetic_energy": "O 80%, Y 17%"}, {"frequency_cm-1": 382, "symmetry": "B3 (∥ a)", "relative_intensity": 8, "raman_active": true, "kinetic_energy": "O 94%"}, {"frequency_cm-1": 383, "symmetry": "B1 (∥ c)", "relative_intensity": 30, "raman_active": true, "kinetic_energy": "O 89%"}, {"frequency_cm-1": 386, "symmetry": "B2 (∥ b)", "relative_intensity": 1, "raman_active": true, "kinetic_energy": "O 92%"}, {"frequency_cm-1": 392, "symmetry": "B3 (∥ a)", "relative_intensity": 0, "raman_active": true, "kinetic_energy": "O 98%"}, {"frequency_cm-1": 394, "symmetry": "A", "relative_intensity": null, "raman_active": true, "kinetic_energy": "O 89%"}, {"frequency_cm-1": 415, "symmetry": "A", "relative_intensity": null, "raman_active": true, "kinetic_energy": "O 86%"}, {"frequency_cm-1": 425, "symmetry": "B3 (∥ a)", "relative_intensity": 100, "raman_active": true, "kinetic_energy": "O 70%, Mn 26%"}, {"frequency_cm-1": 433, "symmetry": "B2 (∥ b)", "relative_intensity": 7, "raman_active": true, "kinetic_energy": "O 90%"}, {"frequency_cm-1": 436, "symmetry": "B1 (∥ c)", "relative_intensity": 0, "raman_active": true, "kinetic_energy": "O 94%"}, {"frequency_cm-1": 440, "symmetry": "B3 (∥ a)", "relative_intensity": 28, "raman_active": true, "kinetic_energy": "O 95%"}, {"frequency_cm-1": 455, "symmetry": "A", "relative_intensity": null, "raman_active": true, "kinetic_energy": "O 98%"}, {"frequency_cm-1": 470, "symmetry": "B2 (∥ b)", "relative_intensity": 32, "raman_active": true, "kinetic_energy": "O 75%, Mn 24%"}, {"frequency_cm-1": 480, "symmetry": "B1 (∥ c)", "relative_intensity": 0, "raman_active": true, "kinetic_energy": "O 96%"}, {"frequency_cm-1": 498, "symmetry": "B3 (∥ a)", "relative_intensity": 23, "raman_active": true, "kinetic_energy": "O 95%"}, {"frequency_cm-1": 503, "symmetry": "B1 (∥ c)", "relative_intensity": 9, "raman_active": true, "kinetic_energy": "O 94%"}, {"frequency_cm-1": 511, "symmetry": "B2 (∥ b)", "relative_intensity": 13, "raman_active": true, "kinetic_energy": "O 74%, Mn 24%", "motion": "stretches Mn–O"}, {"frequency_cm-1": 519, "symmetry": "B1 (∥ c)", "relative_intensity": 6, "raman_active": true, "kinetic_energy": "O 79%, Mn 21%", "motion": "stretches Mn–O"}, {"frequency_cm-1": 521, "symmetry": "B3 (∥ a)", "relative_intensity": 0, "raman_active": true, "kinetic_energy": "O 86%"}, {"frequency_cm-1": 530, "symmetry": "A", "relative_intensity": null, "raman_active": true, "kinetic_energy": "O 73%, Mn 26%", "motion": "stretches Mn–O"}, {"frequency_cm-1": 548, "symmetry": "B2 (∥ b)", "relative_intensity": 0, "raman_active": true, "kinetic_energy": "O 93%", "motion": "stretches Mn–O"}, {"frequency_cm-1": 552, "symmetry": "A", "relative_intensity": null, "raman_active": true, "kinetic_energy": "O 100%"}, {"frequency_cm-1": 554, "symmetry": "B3 (∥ a)", "relative_intensity": 0, "raman_active": true, "kinetic_energy": "O 97%", "motion": "stretches Mn–O"}, {"frequency_cm-1": 563, "symmetry": "B1 (∥ c)", "relative_intensity": 10, "raman_active": true, "kinetic_energy": "O 99%", "motion": "stretches Mn–O"}, {"frequency_cm-1": 581, "symmetry": "B2 (∥ b)", "relative_intensity": 16, "raman_active": true, "kinetic_energy": "O 91%"}, {"frequency_cm-1": 599, "symmetry": "B3 (∥ a)", "relative_intensity": 9, "raman_active": true, "kinetic_energy": "O 96%"}, {"frequency_cm-1": 605, "symmetry": "B1 (∥ c)", "relative_intensity": 0, "raman_active": true, "kinetic_energy": "O 98%", "motion": "stretches Mn–O"}, {"frequency_cm-1": 643, "symmetry": "A", "relative_intensity": null, "raman_active": true, "kinetic_energy": "O 100%", "motion": "stretches Mn–O"}, {"frequency_cm-1": 683, "symmetry": "B3 (∥ a)", "relative_intensity": 2, "raman_active": true, "kinetic_energy": "O 99%", "motion": "stretches Mn–O"}]}, "structure": {"cell": {"a": 7.492, "b": 10.093, "c": 7.325}, "sites": [["Y", "4a", 0.0325, 0, 0], ["Y", "8c", 0.2286, 0.2727, 0.7555], ["Mn", "4a", 0.488, 0, 0], ["O", "4b", 0, 0.1347, 0.25], ["O", "4b", 0, 0.5637, 0.25], ["O", "4b", 0, 0.8623, 0.25], ["O", "8c", 0.1897, 0.3884, 0.0324], ["O", "8c", 0.1991, 0.3751, 0.4752]], "relaxed_in": "r²SCAN+U (U = 1.7 eV on Mn)", "starting_structure": "a calculated one from the Alexandria database"}, "ground_state": {"method": "r²SCAN+U", "program": "dft", "energy_above_hull_meV_per_atom": 83, "magnetic_order": "ferromagnetic", "kind_of_order_is_decided_in_this_method": false}, "notes_on_the_results": {"notes": ["The Born charges, as means over directions and each element's atoms, are 3.99 for Y, 3.84 for Mn and −2.26 for O. A line's dipole needn't follow from the mean Born charges, since their principal values run from 2.81 to 5.28 for Y, from 0.91 to 5.32 for Mn and from −4.08 to −0.85 for O.", "The remaining notes are on the crystal's structure and ground state.", "The magnetic order is undecided, since the lowest states are too close to rank with confidence.", "The gap depends on the order: in r²SCAN+U and on the same k-points, another state, with opposed spins and no net moment, has a gap that is 0.22 eV wider."]}, "run_times": {"this_property": ["r²SCAN+U finite-difference Γ-point phonons with their ground state (22 atoms, 144 k-points, spin-polarised): 21 min on 16 vCPUs (Intel Xeon).", "r²SCAN+U single point with Berry-phase polarisation, 37 runs (22 atoms, 180 k-points, spin-polarised): 16 s to 1.7 min each on 16 vCPUs, summing to 33 min.", "HSE06 single point (22 atoms, 36 k-points, spin-polarised): 3.6 min on 16 vCPUs (AMD EPYC).", "HSE06 DFPT permittivity and Born charges with their ground state (22 atoms, 36 k-points, further k-points of its own for the field's response, spin-polarised): 7.0 min on 32 vCPUs (Intel Xeon).", "Together these used 19 vCPU-hours."]}}